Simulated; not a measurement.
{"formula": "BaIn2P2", "space_group": "P2_1/m", "property": "barrier to an ion's migration", "of": {"ion": "Ba", "charge": 2, "mechanism": "vacancy", "path": "the easiest"}, "method": {"name": "r²SCAN+rVV10 in a supercell, on paths from nudged elastic bands in the learned potential PET-MAD", "program": "The DFT code, with UPET 0.3.1 and ASE 3.30 for the paths", "known_error": "For doubly charged ions in crystals without moments we have compared only four barriers with measurements, which plain r²SCAN missed by 0.1 to 0.3 eV, three of them too low."}, "notes": ["The barrier is the least energy, above the lowest form of one isolated vacancy, at which the hops that were found join into an endless path. The energy to make the vacancy, its binding to other defects, and zero-point motion are left out.", "The supercell has 60 atoms and repeats every 10.0 Å, with the crystal's lattice held. The vacancy is made by removing Ba²⁺, against a uniform background charge, so no polaron goes with it.", "The potential's own figures and the size corrections come from structures that the learned potential PET-MAD relaxed and DFT didn't. The potential was trained on r²SCAN, and has no notion of charge.", "Each energy has its own size correction, for the strain between the defect and its periodic copies, which the potential finds in a cell of 240 atoms. By a sum over point charges, the charge's interaction with its copies makes the barrier too high by about 0.6 eV divided by the static permittivity, which wasn't calculated.", "An element's sites are numbered in the order in which the structure lists them.", "The search follows a limited number of forms and hops, and can miss a lower path.", "Fixed settings of the search for hops, unless a run says otherwise: BFGS relaxes the defect's forms to 0.015 eV/Å or for 150 steps, whichever comes first. Each hop is first relaxed halfway along, in up to 5 of the roomiest ways past the atoms in between. Only hops that may bear on a barrier, and a few more, get a band, by one of those ways. Another way gets one only if its middle lies below that band's top, so a lower way can be missed. A band starts with 5 to 9 images between its ends, and has springs of 1 eV/Å² and the improved tangent. FIRE moves it to 0.3 eV/Å or for 25 steps, and then, with its top image climbing and looser limits for the others, to 0.04 eV/Å or for 80 steps. A band that passes a resting place is split there. A top image that hasn't settled is then moved on its own, by BFGS. A hop is given up if its ends relax to other places, if over 0.12 eV/Å is left on its top image, or if an atom jumps over 2.2 Å between images. In a larger cell BFGS relaxes each form and saddle to 0.01 eV/Å or for 110 steps, with a saddle kept from moving along its unstable mode, or along its band if none is found. It counts as lost there if its fastest atom's distance to one of its 4 nearest neighbours changes by over 0.3 Å. Any band still running 120 minutes into the search is stopped, and so is any relaxation at 180 minutes.", "Fixed settings of the denser bands in PET-MAD: up to 12 hops that still have no saddle, and may decide the easiest path or the barrier that was asked for, get such bands from two starts, and keep the lower. Those have 7 to 35 images between their ends, whatever number the run has set, and springs of 5 eV/Å². FIRE moves them whole for up to 250 steps, and only then do their top images climb, by BFGS. They are given up 220 minutes into the search, and in this potential the search's other two limits on time are 180 minutes longer than usual.", "Fixed settings of DFT's correction of a hop: it takes up to 10 quasi-Newton steps, which start from the potential's force constants and move no atom over 0.2 Å. They end once the next is predicted to change the energy by under 0.02 eV, or 0.06 after the last that is allowed, and that change is added. A saddle whose first forces reach 0.15 eV/Å (rms) is also tested by a step off it, if any step is left."], "caution": "The crystal's structure or ground state is in some doubt; see the notes after the results.", "values": {"barrier_eV": 1.21, "path_crosses_the_crystal": "along b", "hops_calculated_in_DFT": [{"between": "Ba2 and Ba2", "length_Å": 4.19, "direction": "along b", "saddle_above_the_lowest_form_eV": 1.21}, {"between": "Ba1 and Ba1", "length_Å": 4.19, "direction": "along b", "saddle_above_the_lowest_form_eV": 1.59}], "neighbours_of_the_moving_ion": {"at_the_limiting_saddle": "2 P at 2.93 to 2.99 Å, 2 more P at 3.45 Å and 3 In at 3.50 to 3.85 Å", "nearest_other_atom_there": "Ba at 3.73 Å", "nearest_P_there_had_they_not_moved": "2.62 to 2.68 Å", "nearest_P_when_it_is_on_its_lattice_site": "6 at 3.15 to 3.46 Å"}, "size_correction_in_the_barrier_eV": -0.11, "by_the_learned_potential_alone": {"barrier_eV": 1.27, "energies_along_the_limiting_hop_without_size_correction_eV": [0.0, 0.24, 0.75, 1.23, 1.38, 1.23, 0.77, 0.24, 0.0], "limiting_hop_bows_by_Å": 0.6}}, "structure": {"cell": {"a": 10.015, "b": 4.187, "c": 13.033, "beta": 95.31}, "sites": [["Ba", "2e", 0.0525, 0.25, 0.344], ["Ba", "2e", 0.66, 0.25, 0.9106], ["In", "2e", 0.0525, 0.25, 0.9041], ["In", "2e", 0.2724, 0.25, 0.7828], ["In", "2e", 0.4541, 0.25, 0.3365], ["In", "2e", 0.6872, 0.25, 0.467], ["P", "2e", 0.1079, 0.25, 0.1053], ["P", "2e", 0.1755, 0.25, 0.5888], ["P", "2e", 0.5773, 0.25, 0.1629], ["P", "2e", 0.7036, 0.25, 0.6669]], "relaxed_in": "r²SCAN+rVV10", "starting_structure": "a measured one from the Crystallography Open Database"}, "ground_state": {"method": "r²SCAN+rVV10", "program": "dft", "energy_above_hull_meV_per_atom": 0, "magnetic_order": "none"}, "notes_on_the_results": {"notes": ["As the potential relaxes it, without DFT, the vacancy is lowest at Ba2. It is 0.15 eV higher at Ba1.", "On the potential's vacancy and saddle, r²SCAN+rVV10 found forces of 0.08 eV/Å (rms). Relaxing them in r²SCAN+rVV10 moved atoms by up to 0.06 Å. That took 1 step for the vacancy and 1 step for the saddle.", "Of 5 candidate hops, the potential has a finished band for each. With no correction for the cell's size, it has the limiting hop's top at 1.38 eV. The lowest hops that this calculation left to the potential are one from Ba2 to Ba2, of 4.63 Å, with its top at 2.08 eV; one from Ba1 to Ba1, of 4.78 Å, at 2.31 eV; one from Ba2 to Ba1, of 5.04 Å, at 3.67 eV.", "By the potential alone, on structures that it relaxed and with its size corrections, joining hops into one network in the (101) plane takes 2.3 eV more than its own easiest path.", "No barrier is given for all three directions, since Ba's sites don't join up in all three directions by hops of up to 6.3 Å, the longest that the search follows.", "In the supercell the potential has 1.38 eV for the saddle that limits its own easiest path, and on the same structures, with no atom moved, a second potential, PET-OMat, has 1.28 eV.", "The remaining notes are on the crystal's structure and ground state.", "Learned potentials relaxed some other structures of this formula and put them higher, and DFT didn't calculate them, so one may still be lower.", "At its size, the gap in r²SCAN+rVV10 is typically 20 to 40% too narrow, by our tests, and can be under half the real one."]}, "run_times": {"this_property": ["The learned potential PET-MAD, relaxations and nudged elastic bands for a vacancy's hops, then single points of the smaller cell in PET-OMat (59 atoms, at least 5 paths, minima and saddles relaxed again with 239 atoms): 1.8 min on 16 vCPUs (Intel Xeon).", "The learned potential PET-MAD, finite-difference Hessian to precondition DFT's steps, 3 runs (59 atoms): 58 to 59 s each on 4 vCPUs (AMD EPYC), summing to 2.9 min.", "r²SCAN+rVV10 single point, 6 runs (59 atoms, 4 k-points, charged cell): 15 to 21 s each on 16 vCPUs (AMD EPYC), summing to 1.7 min.", "Together these used 67 vCPU-minutes."]}}